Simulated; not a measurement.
{"formula": "Ni5Pd", "space_group": "Cmmm", "property": "magnetocrystalline anisotropy and orbital moments", "method": {"name": "r²SCAN with spin–orbit coupling, in the projected form, by second variation, summed by tetrahedra", "program": "dft", "known_error": "On 20 ferromagnetic metals in our tests, given their measured structures and orders, it had the measured easy direction for 16 and the anisotropy constant within a factor of two for 10, but another order can reverse its sign. r²SCAN has no unique form for spins that can tilt. On 60 random magnets with small cells, in the DFT code but with smearing, older PAW data and coarser k-meshes, the spin–orbit part in its multicollinear form, which we trust less, differed from the projected form's by a median of 21%, and had the other sign for 6. In the projected form, second variation came within 10% of self-consistent runs for 56 of the 58 of those that had both."}, "notes": ["The anisotropy is for 0 K, and includes the dipolar energy. We haven't tested the orbital moments against measurements.", "An element's sites are numbered as they come in the structure.", "The remaining notes are on the crystal's structure and ground state.", "r²SCAN can give a metal moments that are too large, or that the real one lacks, and can choose the wrong order."], "caution": "Some of these results are doubtful; see the notes after them.", "values": {"anisotropy_constant_MJ_per_m3": 0.0068, "anisotropy_energy_meV_per_magnetic_atom": 0.0006, "easy_axis": "a", "hard_axis": "b", "direction_is_clear_of_the_k_point_error": false, "spin_magnetisation_T": 0.71, "orbital_moments_μB": {"spins along a": {"Ni1": 0.061, "Ni2": 0.057, "Ni3": 0.057, "Pd": 0.024}, "spins along c": {"Ni1": 0.061, "Ni2": 0.058, "Ni3": 0.056, "Pd": 0.025}}}, "structure": {"cell": {"a": 3.57, "b": 10.667, "c": 3.571}, "sites": [["Ni", "2a", 0, 0, 0], ["Ni", "4i", 0, 0.3283, 0], ["Ni", "4j", 0, 0.172, 0.5], ["Pd", "2c", 0.5, 0, 0.5]], "relaxed_in": "r²SCAN", "starting_structure": "a calculated one from the Alexandria database"}, "ground_state": {"method": "r²SCAN", "program": "dft", "energy_above_hull_meV_per_atom": 33, "magnetic_order": "ferromagnetic"}, "notes_on_the_results": {"notes": ["Spin–orbit coupling is added to the collinear state by second variation. In r²SCAN the spin moments within atomic spheres are Ni1 0.83, Ni2 0.85, Ni3 0.86, Pd 0.27 μB.", "The easiest direction comes out as a. Spins along c cost 0.0006 meV per magnetic atom more, and along b, the hardest, 0.0111. The barrier between the first two is K = 0.007 MJ/m³, to within about 0.072 from the k-points and how they are summed. K is too near its error, so which direction is easier isn't settled.", "In meV per magnetic atom, the energy along c less that along a is made of −0.0011 from spin–orbit coupling in second variation with smearing, +0.0017 from removing the smearing and +0.0000 from the dipolar fields between the atoms (without a sample's shape). Half the change in each element's spin–orbit energy is Ni +0.0002, Pd −0.0013. That splits what two elements cause together equally between them, and would add up to the first part if second order were exact. The shares leave out what removing the smearing adds, so they are at best a rough guide to which element causes the anisotropy.", "Orbital moments are means over a site's atoms, projected on orthogonalised (Löwdin) atomic orbitals, in second variation, and positive where parallel to the atom's spin.", "The anisotropy field 2|K|/M would be 0.0242 T and the hardness 0.13, but no field, magnetic hardness or energy product is given as a value, since K's sign isn't settled.", "The dipolar part is summed over the spin density of the run without spin–orbit coupling. It leaves out each atom's field on itself, taking an atom to be all the points that lie nearest to it.", "In its projected form, r²SCAN sees the spin density only along the direction that is being tested, so a tilt of the spins away from that direction has no exchange field.", "The finest k-mesh has 15,552 points. The directions' energies are summed on it by tetrahedra, which have no smearing but converge more slowly with the k-mesh. The density, the spin and orbital moments and the elements' shares have a Gaussian smearing of 0.1 eV. The PAW data and the cutoff, of 528 eV, are the defaults of the DFT code."]}, "run_times": {"this_property": ["r²SCAN single point (6 atoms, 576 k-points, spin-polarised): 26 s on 4 vCPUs (Intel Xeon).", "NumPy and SciPy, dipolar sum over the spin density: 3 s on 4 vCPUs (Intel Xeon).", "r²SCAN single point with force-theorem magnetic anisotropy, continued from the converged state, 2 runs (6 atoms, 576 k-points, spin-polarised): 4.2 min (4,608-point k-mesh for the non-self-consistent bands) and 8.4 min (15,552-point k-mesh for the non-self-consistent bands) on 4 vCPUs (Intel Xeon).", "Together these used 53 vCPU-minutes."]}}